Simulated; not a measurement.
{"formula": "SrO", "space_group": "Fm-3m", "property": "surface energy and band edges", "of": {"face": "(1 0 0)", "termination": "SrO, with SrO at 2.58 Å beneath it as cut"}, "method": {"name": "r²SCAN on a slab, with HSE06 for the band edges that are marked so", "program": "dft", "known_error": "In our tests on ten faces, ionisation energies were on average 0.4 eV off in HSE06 and 0.8 in r²SCAN, and up to 1.1 and 1.7 too low (MgO), and seven faces' affinities 0.3 and 0.4 eV off on average, and up to 0.9 and 1.2; the surface energy is untested."}, "notes": ["The band edges are the crystal's own, and leave out the face's states in the gap.", "The cut breaks 15.0 Sr–O (2.58 Å) bonds per nm², for the two new faces together.", "The slab is bare and stoichiometric. A learned potential (PET-OMat) chose its cut and starting positions, from which r²SCAN relaxed it, with its middle held. A reconstruction may have been missed.", "The remaining notes are on the crystal's structure and ground state.", "The gap in r²SCAN is typically 20 to 30% too narrow, by our tests."], "caution": "The crystal's structure or ground state is in some doubt; see the notes after the results.", "values": {"surface_energy_J_per_m2": 0.62, "ionisation_energy_eV": 3.94, "electron_affinity_eV": 0.14, "ionisation_energy_hse06_eV": 4.55, "electron_affinity_hse06_eV": -0.25, "gap_at_face_eV": 2.98, "filled_surface_states_above_valence_top_eV": 0.19, "empty_surface_states_below_conduction_bottom_eV": 0.63, "tensile_surface_stress_averaged_over_directions_N_per_m": 1.7, "outer_atoms_move_out_from_slab_middle_A": {"Sr": -0.03, "O": -0.09}}, "measured": ["Measured on SrO (Fm-3m): electron affinity 1 eV."], "structure": {"cell": {"a": 5.16}, "sites": [["Sr", "4a", 0, 0, 0], ["O", "4b", 0.5, 0.5, 0.5]], "relaxed_in": "r²SCAN", "starting_structure": "a measured one from the Crystallography Open Database", "slab": {"atoms": 16, "thickness_A": 20.6, "surface_cell": {"a": 3.65, "b": 3.65, "gamma": 90.0}}}, "ground_state": {"method": "r²SCAN", "program": "dft", "energy_above_hull_meV_per_atom": 0, "magnetic_order": "none"}, "notes_on_the_results": {"notes": ["The remaining notes are on the crystal's structure and ground state.", "Learned potentials relaxed some other structures of this formula and put them higher, and DFT didn't calculate them, so one may still be lower."]}, "run_times": {"this_property": ["The learned potential PET-OMat, screening and relaxations of candidate slabs, 3 runs (at most 128 atoms): from 22 s to 42 s (both of those: 1 face) on 16 vCPUs, summing to 98 s.", "r²SCAN relaxation in a fixed cell, 2 runs (25 k-points, cell with vacuum, 3 steps): 10 s (12 atoms) and 21 s (16 atoms) on 4 vCPUs (AMD EPYC).", "r²SCAN relaxation in a fixed cell, 8 runs (cell with vacuum): from 11 s (18 atoms, 20 k-points, 3 steps) to 2.9 min (56 atoms, 8 k-points, 4 steps) on 16 vCPUs, summing to 8.2 min.", "r²SCAN single point, 14 runs: from 1 s (2 atoms, 360 k-points) to 26 s (24 atoms, 24 k-points, cell with vacuum) on 4 vCPUs (AMD EPYC), summing to 2.4 min.", "r²SCAN single point, 6 runs (cell with vacuum): from 11 s (38 atoms, 16 k-points) to 69 s (76 atoms, 8 k-points) on 16 vCPUs, summing to 3.1 min.", "r²SCAN single point with band energies, 3 runs: from 1 s (2 atoms, 5×5×5 k-mesh, bands at 1 k-point) to 27 s (16 atoms, 36 k-points, bands at 23 k-points, cell with vacuum) on 4 vCPUs (AMD EPYC), summing to 29 s.", "r²SCAN single point with band energies, 4 runs (cell with vacuum): from 13 s (24 atoms, 24 k-points, bands at 33 k-points) to 3.4 min (76 atoms, 8 k-points, bands at 18 k-points) on 16 vCPUs, summing to 5.2 min.", "HSE06 single point with band energies (2 atoms, 5×5×5 k-mesh, bands at 2 k-points): 3 s on 16 vCPUs (Intel Xeon).", "HSE06 single point, 5 runs (cell with vacuum): from 28 s (12 atoms, 16 k-points) to 53 min (56 atoms, 6 k-points) on 16 vCPUs, summing to 60 min.", "Together these used 21 vCPU-hours.", "These runs were for 5 cuts of its faces together."]}}